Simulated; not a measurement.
{"fragment": "C2H5", "formula": "C2H5", "face": "RhAl(110)", "about": "Part of a network of reactions for the thermal atomic layer deposition of RhAl on itself. The slab was cut from the crystal at rev-vdW-DF2's lattice (a = 2.990 Å), and is 6.4 Å thick, with its lowest 50% of atoms held and Al and Rh outermost. In rev-vdW-DF2 it had the lowest surface energy of 8 endings of 5 low-index faces that aren't polar, each in its smallest cell, at chemical potentials midway between those of the film's equilibria with its two neighbouring solids. In rev-vdW-DF2's tests of this slab with Cl, CO and an adatom, a finer k-mesh than the energies' moved an energy of adsorption by up to 0.04 eV (2.3%), a wider cell (where the site was the same) by 0.009 eV (0.5%), and more held layers by 0.06 eV (3.7%), where the percentages are of those energies' mean size.", "method": "Plane-wave PAW DFT. rev-vdW-DF2 made the structures and vibrations, from starts that learned potentials proposed, and r²SCAN+rVV10, optB88-vdW and RPBE are single points on those structures. optB88-vdW is close kin to rev-vdW-DF2, so their agreement shows little, and RPBE has no dispersion, so it binds large fragments too weakly. A star marks what is adsorbed. Each fragment is alone in its cell on a clean face, where a film that grows is crowded and rough. Energies are electronic, with no zero-point energy unless they say so. The slab is Al32Rh32, with its lowest 32 atoms held, in a cell of 1.01 nm² by 22.5 Å, with a dipole correction. Its k-mesh is 2×2 shifted for structures and 3×3 for energies, which are extrapolated from a Gaussian smearing of 0.2 eV. Each energy had a search for lower electronic states. rev-vdW-DF2's also tested for a magnet, and the other methods have spin only where it found one. Free molecules and solids were relaxed in rev-vdW-DF2 too, in cells and meshes of their own, and each method has one cutoff for them and the slab. Atoms count as bonded within 1.22 times the sum of their covalent radii plus 0.1 Å, and hollows of different stacking aren't told apart. Wavenumbers are with the slab held still, so by the reduced mass the stretch of a bond to one of its atoms is too low, by up to about half where that atom is much the lighter.", "search": "The learned potential PET-MAD relaxed 40 starts, which were made by docking it at random sites. It then tried 16 changes to the lowest. Another learned potential relaxed 96 more starts. DFT relaxed 5 of the proposed structures.", "known_errors": ["Against 9 binding energies of H, O and small molecules on Ru, Rh and Ir, derived from measurements, the mean absolute error was 0.33 eV (29% of the mean size) in rev-vdW-DF2, 0.49 (43%) in r²SCAN+rVV10, 0.33 (29%) in optB88-vdW and 0.29 (25%) in RPBE. In rev-vdW-DF2, all of them were too strong. RPBE's error is mostly that of NH₃ and two alkanes, which it binds too weakly or not at all. In rev-vdW-DF2, 7 differences between them of over 0.2 eV (0.61 on average) were 25% off, and 100% had the right sign. So rev-vdW-DF2 missed our pass mark (0.2 eV and 25%, with differences under 50% off and 85% right in sign). Trends between faces are barely tested. No measured case had a halogen, a precursor or a large ligand, or was on Mo or a compound.", "A random 75 early fragments were searched again, about three times as hard and from another seed. In rev-vdW-DF2 that found a state over 0.1 eV lower (3% of a mean formation energy) in 6 of them, by at most 0.8 eV. The larger ones among them had had about 50 to 65 starts on PET-MAD, where later ones have 112."], "first_starts_that_became_something_else_on_PET-MAD": {"C2H4* + H*": 1}, "formation_energy_eV": {"reaction": "2 CH4(g) → C2H5* + 1.5 H2(g)", "rev-vdW-DF2": 1.27, "r²SCAN+rVV10": 1.39, "optB88-vdW": 1.25, "RPBE": 1.94, "range": "0.69 eV, 47% of their mean size (0.14 eV without RPBE)", "signs": "agree"}, "in_rev-vdW-DF2": {"bonded": "C to 1 Rh", "bonds_to_the_slab_Å": {"C1–Rh(s)": [2.2]}, "own_bonds_Å": {"C1–H2": 1.1, "C1–H3": 1.1, "C1–C4": 1.52, "C4–H5": 1.1, "C4–H6": 1.11, "C4–H7": 1.1}, "bader_charge_e": -0.2, "bader_charges_e": {"C1": -0.13, "H2": -0.01, "H3": -0.02, "C4": 0.03, "H5": -0.03, "H6": -0.0, "H7": -0.03}, "work_function_eV": {"clean": 5.05, "with_it": 4.83}, "d_band_centre_of_the_bonded_atoms_when_clean_eV": -1.61, "largest_move_of_a_slab_atom_Å": 0.15, "wavenumbers_cm-1": "30 47 87 219 266 391 588 894 933 981 1115 1210 1352 1398 1410 1429 2884 2931 2942 2954 2997", "poses_and_their_eV_above_it_on_the_structures_mesh": [["C to 1 Rh", 0.0], ["C to 1 Al and 2 Rh", 0.09], ["C to 1 Al and 1 Rh", 0.17]], "structure_Å": "C1 0.00 0.00 2.16; H2 -0.96 -0.45 2.45; H3 -0.03 1.06 2.46; C4 1.13 -0.71 2.88; H5 1.20 -1.78 2.64; H6 1.00 -0.63 3.98; H7 2.13 -0.27 2.66; Rh(s) 0.00 0.02 -0.04"}, "run_times": ["a search for a fragment's poses with the learned potential PET-MAD (71 atoms): 97 s on 16 vCPUs (AMD EPYC).", "relaxations with a learned potential, and not DFT (71 atoms): 16 s on one shared H100.", "rev-vdW-DF2 relaxation of a slab, 6 runs (64 to 71 atoms): 21 to 173 s each on 16 vCPUs (AMD EPYC).", "rev-vdW-DF2 single point on a slab, with a search for lower electronic states, 4 runs (64 to 71 atoms): 12 to 233 s each on 16 vCPUs (AMD EPYC).", "r²SCAN+rVV10 single point on a slab, with a search for lower electronic states, 2 runs (64 to 71 atoms): 55 to 76 s each on 16 vCPUs (AMD EPYC).", "optB88-vdW single point on a slab, with a search for lower electronic states, 2 runs (64 to 71 atoms): 19 to 27 s each on 16 vCPUs (AMD EPYC).", "RPBE single point on a slab, with a search for lower electronic states, 2 runs (64 to 71 atoms): 16 to 20 s each on 16 vCPUs (AMD EPYC).", "rev-vdW-DF2 force constants of an adsorbate by finite differences in the DFT code, 2 runs (71 atoms): 156 to 297 s each on 16 vCPUs (AMD EPYC)."]}